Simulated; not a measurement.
{"material": "amorphous BaO on InAs", "family": "amorphous insulators on silicon, germanium and other cubic channels", "design": {"channel": "InAs", "host": "Ba", "guest": null, "share": 0.2, "nitrogen": 0}, "what": "one periodic stack of amorphous BaO and InAs(001), with two interfaces", "formula": "Ba66In48As40O78", "method": "A stack is periodic, with two abrupt interfaces on InAs(001), and has no native oxide, interlayer, hydrogen or fixed charge. Both of the channel's faces end in In. The insulator has just enough extra anions to take the electrons of the faces' cut bonds. The insulator was melted and quenched between the faces by the learned potential PET-MAD, with every mass set to 25 u, under restraints that keep the channel whole, its back bonds free of anions, the anions apart and the film unpolarised. Then r²SCAN relaxed it for up to about eight steps at one k-point, with the channel's inner planes held, and lined up the two sides by the potentials at their atoms. The insulator's edges are medians over 6 cells of the glass alone, which PET-MAD quenched and r²SCAN relaxed. They are from PBE0 with 1/ε∞ of exact exchange, in one snapshot of PET-MAD's zero-point and 300 K vibrations. The channel's edges are HSE06's at r²SCAN's lattice, with the valence edge raised as spin–orbit coupling raises r²SCAN's. The code is our DFT code, but for the channel's lattice and spin–orbit shift and the glass's ε∞, which are VASP's.", "check_against_measurements": {"summary": "This method failed its check, against internal photoemission from one group on 12 channels and photoemission from seven groups on silicon. Between channels, a change in the insulator's conduction edge over the channel's valence edge was 0.68 eV off (root mean square), where 0.5 was allowed and predicting no change gives 0.70. A change of insulator was 0.69 eV off for electrons, against 0.64, and 0.87 for holes, against 0.92. Without silica, both were about twice as far off as predicting no change. Against internal photoemission, the conduction edges of insulators other than silica lay 0.5 eV too low on silicon, on average, and 0.5 eV too high on germanium. Barriers for holes were 0.7 eV too high on average, and Al₂O₃'s and HfO₂'s on silicon 0.9 to 2.3 eV too high. Nine of the alloy channels weren't compared, SiGe among them. The channel's gap, which the barrier for electrons subtracts, is unchecked, as are the density, the permittivity and the bonds.", "properties": {}}, "caveats": ["The potential feels no long-range field, and it sets where the ions near the interface end up, and so the interface's dipole. Melting eight pairs again in r²SCAN moved their mean barriers by up to 0.7 eV, and the standard errors leave that out.", "A stack has a gap if r²SCAN gives it over 0.3 eV at its one k-point. The others are averaged in, and the mean is unsound if they are the majority.", "By our own rule, a cell is partly crystallised if its cations' strongest Bragg peak is over half a perfect crystal's. Glassy ones have 0.15 to 0.4 of it, and some lie between.", "The hybrid's gaps of these glasses can miss those of real films by about 2 eV either way. Silica's is 9.9 eV against a measured 8.9 (Afanas'ev and Stesmans, 2000)."], "this_stack": {"electron_barrier_ev": 2.681, "hole_barrier_ev": 0.78, "r2scan_gap_at_one_k_point_ev": 0.743}, "mean_of_all_stacks": {"electron_barrier_ev": 2.493, "hole_barrier_ev": 0.967, "percent_with_a_gap": 100.0}, "partly_crystallised": false, "strongest_bragg_peak_of_the_cations": 0.185, "mean_atom_of_the_channel_faces": {"bonds_to_insulator_anions": 2.0, "bonds_to_insulator_cations": 0.0, "bonds_along_the_face": 0.0, "share_with_under_four_bonds": 0.0}, "largest_force_left_ev_angstrom": 0.341, "quench_ps": 13.8, "structure_from_learned_potential": {"lattice_angstrom": [[12.219, 0.0, 0.0], [0.0, 12.219, 0.0], [0.0, 0.0, 41.849]], "sites_fractional": [["In", 0.0041, 0.0163, 0.3655], ["In", 0.2475, 0.2357, 0.3582], ["In", 0.0061, 0.5136, 0.3649], ["In", 0.2281, 0.7309, 0.3701], ["In", 0.526, 0.0112, 0.3636], ["In", 0.7428, 0.247, 0.3693], ["In", 0.5034, 0.5293, 0.3669], ["In", 0.7384, 0.7357, 0.3684], ["As", 0.1257, 0.3796, 0.3288], ["As", 0.3873, 0.1198, 0.3269], ["As", 0.1186, 0.8699, 0.3322], ["As", 0.3665, 0.633, 0.3305], ["As", 0.6222, 0.3828, 0.3328], ["As", 0.8731, 0.1355, 0.3306], ["As", 0.6339, 0.8711, 0.3298], ["As", 0.8713, 0.6266, 0.3295], ["In", 0.0017, 0.2529, 0.2918], ["In", 0.2468, 0.9956, 0.2929], ["In", 0.9981, 0.7498, 0.2922], ["In", 0.2514, 0.5018, 0.2917], ["In", 0.5061, 0.2563, 0.2918], ["In", 0.753, 0.0031, 0.2924], ["In", 0.5002, 0.7517, 0.2924], ["In", 0.7487, 0.4984, 0.2924], ["As", 0.125, 0.125, 0.2555], ["As", 0.375, 0.375, 0.2555], ["As", 0.125, 0.625, 0.2555], ["As", 0.375, 0.875, 0.2555], ["As", 0.625, 0.125, 0.2555], ["As", 0.875, 0.375, 0.2555], ["As", 0.625, 0.625, 0.2555], ["As", 0.875, 0.875, 0.2555], ["In", 0.0, 0.0, 0.219], ["In", 0.25, 0.25, 0.219], ["In", 0.0, 0.5, 0.219], ["In", 0.25, 0.75, 0.219], ["In", 0.5, 0.0, 0.219], ["In", 0.75, 0.25, 0.219], ["In", 0.5, 0.5, 0.219], ["In", 0.75, 0.75, 0.219], ["As", 0.125, 0.375, 0.1825], ["As", 0.375, 0.125, 0.1825], ["As", 0.125, 0.875, 0.1825], ["As", 0.375, 0.625, 0.1825], ["As", 0.625, 0.375, 0.1825], ["As", 0.875, 0.125, 0.1825], ["As", 0.625, 0.875, 0.1825], ["As", 0.875, 0.625, 0.1825], ["In", 0.0, 0.25, 0.146], ["In", 0.25, 0.0, 0.146], ["In", 0.0, 0.75, 0.146], ["In", 0.25, 0.5, 0.146], ["In", 0.5, 0.25, 0.146], ["In", 0.75, 0.0, 0.146], ["In", 0.5, 0.75, 0.146], ["In", 0.75, 0.5, 0.146], ["As", 0.125, 0.125, 0.1095], ["As", 0.375, 0.375, 0.1095], ["As", 0.125, 0.625, 0.1095], ["As", 0.375, 0.875, 0.1095], ["As", 0.625, 0.125, 0.1095], ["As", 0.875, 0.375, 0.1095], ["As", 0.625, 0.625, 0.1095], ["As", 0.875, 0.875, 0.1095], ["In", 0.9976, 0.0024, 0.0736], ["In", 0.248, 0.253, 0.0735], ["In", 0.0017, 0.5026, 0.0732], ["In", 0.2523, 0.75, 0.0717], ["In", 0.5006, 0.9971, 0.0716], ["In", 0.7444, 0.2511, 0.0729], ["In", 0.5015, 0.498, 0.0727], ["In", 0.7494, 0.7508, 0.0731], ["As", 0.1287, 0.3835, 0.0361], ["As", 0.3684, 0.1298, 0.0349], ["As", 0.1181, 0.8786, 0.0348], ["As", 0.3843, 0.6211, 0.0332], ["As", 0.6183, 0.3693, 0.0331], ["As", 0.8721, 0.129, 0.0367], ["As", 0.6232, 0.8622, 0.0332], ["As", 0.8835, 0.6328, 0.0356], ["In", 0.9921, 0.2672, 0.0023], ["In", 0.2013, 0.0477, 0.0019], ["In", 0.9769, 0.7726, 0.9953], ["In", 0.2658, 0.4846, 0.997], ["In", 0.4589, 0.2757, 0.9956], ["In", 0.7718, 0.9784, 0.0027], ["In", 0.5484, 0.6949, 0.9938], ["In", 0.7691, 0.4915, 0.0035], ["Ba", 0.2693, 0.0748, 0.7427], ["Ba", 0.7853, 0.7312, 0.4794], ["Ba", 0.7307, 0.883, 0.9176], ["Ba", 0.6221, 0.1795, 0.5246], ["O", 0.0734, 0.0321, 0.7389], ["O", 0.1528, 0.4746, 0.6294], ["Ba", 0.4471, 0.9329, 0.8113], ["Ba", 0.1959, 0.627, 0.828], ["Ba", 0.4444, 0.7926, 0.893], ["O", 0.0586, 0.7559, 0.9523], ["O", 0.9829, 0.8153, 0.4805], ["Ba", 0.7782, 0.9728, 0.6182], ["O", 0.5449, 0.9702, 0.9055], ["Ba", 0.4937, 0.064, 0.5997], ["Ba", 0.2369, 0.7706, 0.4835], ["Ba", 0.2516, 0.4871, 0.4259], ["Ba", 0.8998, 0.166, 0.5524], ["O", 0.6733, 0.8874, 0.7016], ["O", 0.1849, 0.6422, 0.768], ["Ba", 0.064, 0.8348, 0.7639], ["Ba", 0.3379, 0.1972, 0.6608], ["O", 0.9304, 0.426, 0.3998], ["Ba", 0.4905, 0.2569, 0.4094], ["O", 0.4646, 0.0556, 0.5386], ["O", 0.0208, 0.6078, 0.5586], ["O", 0.0884, 0.1517, 0.9774], ["O", 0.7361, 0.285, 0.4178], ["O", 0.8781, 0.8884, 0.9752], ["Ba", 0.7412, 0.0403, 0.4357], ["Ba", 0.9131, 0.5519, 0.7697], ["O", 0.7798, 0.5166, 0.4767], ["Ba", 0.9994, 0.8056, 0.5474], ["Ba", 0.2606, 0.0101, 0.4158], ["Ba", 0.3732, 0.7211, 0.7502], ["O", 0.6998, 0.0364, 0.9622], ["Ba", 0.366, 0.5127, 0.6621], ["Ba", 0.4927, 0.9909, 0.964], ["O", 0.2736, 0.119, 0.6], ["O", 0.4999, 0.2714, 0.6291], ["O", 0.4645, 0.9904, 0.4086], ["O", 0.2544, 0.7947, 0.415], ["O", 0.2598, 0.5582, 0.4819], ["O", 0.0788, 0.18, 0.6546], ["O", 0.0802, 0.3378, 0.464], ["Ba", 0.7086, 0.2811, 0.622], ["O", 0.1382, 0.4665, 0.8899], ["O", 0.0218, 0.3677, 0.7473], ["Ba", 0.1418, 0.2826, 0.5904], ["O", 0.1179, 0.6137, 0.3889], ["O", 0.6625, 0.5858, 0.975], ["O", 0.8778, 0.7385, 0.7417], ["Ba", 0.717, 0.2375, 0.9603], ["Ba", 0.6705, 0.513, 0.9145], ["Ba", 0.9414, 0.5255, 0.6073], ["Ba", 0.26, 0.7654, 0.9722], ["O", 0.7539, 0.1318, 0.6592], ["O", 0.4686, 0.7711, 0.957], ["Ba", 0.2106, 0.4409, 0.7558], ["O", 0.5084, 0.2021, 0.9541], ["Ba", 0.3417, 0.4753, 0.9072], ["Ba", 0.6074, 0.684, 0.599], ["O", 0.3059, 0.9039, 0.7683], ["Ba", 0.7241, 0.86, 0.7585], ["O", 0.7518, 0.4788, 0.8073], ["Ba", 0.7398, 0.5069, 0.4166], ["O", 0.205, 0.05, 0.4722], ["O", 0.9591, 0.9904, 0.5806], ["O", 0.2643, 0.4394, 0.815], ["O", 0.2758, 0.2728, 0.4065], ["Ba", 0.0068, 0.0241, 0.4812], ["O", 0.901, 0.2195, 0.8328], ["Ba", 0.1697, 0.9992, 0.8407], ["O", 0.117, 0.125, 0.8926], ["Ba", 0.0443, 0.255, 0.4106], ["O", 0.6063, 0.6464, 0.3865], ["O", 0.7862, 0.6439, 0.6277], ["O", 0.1044, 0.1841, 0.5338], ["O", 0.634, 0.124, 0.3819], ["Ba", 0.2565, 0.0228, 0.544], ["O", 0.4012, 0.6793, 0.6913], ["O", 0.5473, 0.7763, 0.7864], ["O", 0.808, 0.7345, 0.4133], ["O", 0.7804, 0.0938, 0.7609], ["Ba", 0.3969, 0.2778, 0.8181], ["O", 0.275, 0.3608, 0.6979], ["O", 0.7394, 0.8049, 0.8501], ["O", 0.9397, 0.92, 0.6592], ["Ba", 0.9274, 0.7445, 0.8622], ["O", 0.6914, 0.1349, 0.5792], ["Ba", 0.7442, 0.494, 0.5372], ["O", 0.5733, 0.3832, 0.5329], ["Ba", 0.4363, 0.3691, 0.5789], ["Ba", 0.5539, 0.1715, 0.8875], ["Ba", 0.999, 0.1814, 0.7754], ["Ba", 0.9111, 0.1874, 0.8908], ["Ba", 0.0391, 0.9721, 0.9353], ["Ba", 0.5543, 0.8665, 0.5193], ["Ba", 0.4576, 0.5587, 0.5074], ["Ba", 0.006, 0.7839, 0.4202], ["Ba", 0.2292, 0.2433, 0.4923], ["Ba", 0.0261, 0.5443, 0.9344], ["Ba", 0.8656, 0.332, 0.4667], ["Ba", 0.9355, 0.0801, 0.694], ["O", 0.2342, 0.1618, 0.8023], ["O", 0.2462, 0.4217, 0.553], ["Ba", 0.2626, 0.189, 0.93], ["O", 0.9975, 0.9072, 0.8183], ["O", 0.8508, 0.5824, 0.8965], ["O", 0.6559, 0.89, 0.467], ["O", 0.8705, 0.3574, 0.5777], ["Ba", 0.7201, 0.2517, 0.7983], ["O", 0.5125, 0.595, 0.8823], ["O", 0.463, 0.4591, 0.4101], ["Ba", 0.0843, 0.3625, 0.6806], ["O", 0.6418, 0.6768, 0.5359], ["Ba", 0.6357, 0.092, 0.7056], ["O", 0.882, 0.381, 0.9797], ["O", 0.8796, 0.9879, 0.8926], ["O", 0.5694, 0.1554, 0.8257], ["O", 0.3541, 0.2797, 0.8792], ["O", 0.7243, 0.2976, 0.9046], ["Ba", 0.6277, 0.6443, 0.828], ["Ba", 0.2318, 0.6016, 0.5854], ["Ba", 0.8201, 0.9893, 0.8314], ["O", 0.9893, 0.598, 0.8242], ["O", 0.3423, 0.3631, 0.9714], ["Ba", 0.1012, 0.4858, 0.5144], ["Ba", 0.0962, 0.9984, 0.6252], ["O", 0.1382, 0.1161, 0.3735], ["O", 0.4298, 0.5587, 0.6009], ["O", 0.311, 0.8473, 0.8508], ["O", 0.2273, 0.5695, 0.9567], ["Ba", 0.4906, 0.8552, 0.6729], ["Ba", 0.1539, 0.3118, 0.852], ["Ba", 0.509, 0.7971, 0.4295], ["O", 0.4306, 0.05, 0.6913], ["Ba", 0.883, 0.4471, 0.851], ["O", 0.1975, 0.8226, 0.5425], ["O", 0.966, 0.003, 0.4144], ["O", 0.8189, 0.1447, 0.4886], ["Ba", 0.8319, 0.7611, 0.6796], ["O", 0.4396, 0.7509, 0.4845], ["O", 0.5761, 0.8797, 0.6162], ["O", 0.2604, 0.9847, 0.959]]}, "structure_after_r2scan": {"lattice_angstrom": [[12.219, 0.0, 0.0], [0.0, 12.219, 0.0], [0.0, 0.0, 41.849]], "sites_fractional": [["In", 0.0143, 0.0176, 0.3674], ["In", 0.2528, 0.2349, 0.3641], ["In", 0.0234, 0.5311, 0.3609], ["In", 0.2426, 0.7518, 0.3686], ["In", 0.5246, 0.0205, 0.3679], ["In", 0.7341, 0.2458, 0.3681], ["In", 0.5108, 0.5321, 0.3668], ["In", 0.7393, 0.7447, 0.3681], ["As", 0.1348, 0.3776, 0.3295], ["As", 0.3846, 0.1199, 0.3284], ["As", 0.122, 0.8781, 0.3303], ["As", 0.3746, 0.639, 0.3298], ["As", 0.6213, 0.3837, 0.3312], ["As", 0.8757, 0.1343, 0.3315], ["As", 0.6333, 0.8827, 0.3308], ["As", 0.8713, 0.6315, 0.3283], ["In", 0.0034, 0.2545, 0.2931], ["In", 0.2498, 0.9996, 0.2929], ["In", 0.0007, 0.7526, 0.2923], ["In", 0.2561, 0.5051, 0.2927], ["In", 0.5033, 0.254, 0.2928], ["In", 0.7564, 0.0059, 0.293], ["In", 0.5057, 0.7572, 0.2931], ["In", 0.7503, 0.4997, 0.2926], ["As", 0.125, 0.125, 0.2555], ["As", 0.375, 0.375, 0.2555], ["As", 0.125, 0.625, 0.2555], ["As", 0.375, 0.875, 0.2555], ["As", 0.625, 0.125, 0.2555], ["As", 0.875, 0.375, 0.2555], ["As", 0.625, 0.625, 0.2555], ["As", 0.875, 0.875, 0.2555], ["In", 0.0, 0.0, 0.219], ["In", 0.25, 0.25, 0.219], ["In", 0.0, 0.5, 0.219], ["In", 0.25, 0.75, 0.219], ["In", 0.5, 0.0, 0.219], ["In", 0.75, 0.25, 0.219], ["In", 0.5, 0.5, 0.219], ["In", 0.75, 0.75, 0.219], ["As", 0.125, 0.375, 0.1825], ["As", 0.375, 0.125, 0.1825], ["As", 0.125, 0.875, 0.1825], ["As", 0.375, 0.625, 0.1825], ["As", 0.625, 0.375, 0.1825], ["As", 0.875, 0.125, 0.1825], ["As", 0.625, 0.875, 0.1825], ["As", 0.875, 0.625, 0.1825], ["In", 0.0, 0.25, 0.146], ["In", 0.25, 0.0, 0.146], ["In", 0.0, 0.75, 0.146], ["In", 0.25, 0.5, 0.146], ["In", 0.5, 0.25, 0.146], ["In", 0.75, 0.0, 0.146], ["In", 0.5, 0.75, 0.146], ["In", 0.75, 0.5, 0.146], ["As", 0.125, 0.125, 0.1095], ["As", 0.375, 0.375, 0.1095], ["As", 0.125, 0.625, 0.1095], ["As", 0.375, 0.875, 0.1095], ["As", 0.625, 0.125, 0.1095], ["As", 0.875, 0.375, 0.1095], ["As", 0.625, 0.625, 0.1095], ["As", 0.875, 0.875, 0.1095], ["In", 0.9988, 0.0012, 0.0731], ["In", 0.2493, 0.2519, 0.0727], ["In", 0.0034, 0.5008, 0.0728], ["In", 0.2534, 0.7493, 0.0711], ["In", 0.4999, 0.9967, 0.071], ["In", 0.7457, 0.2497, 0.0725], ["In", 0.5019, 0.4974, 0.0723], ["In", 0.75, 0.7502, 0.0727], ["As", 0.1328, 0.3851, 0.0357], ["As", 0.3675, 0.1265, 0.0346], ["As", 0.1212, 0.8788, 0.035], ["As", 0.3845, 0.6205, 0.033], ["As", 0.6188, 0.3678, 0.0339], ["As", 0.8725, 0.1263, 0.0367], ["As", 0.6214, 0.8601, 0.0337], ["As", 0.8857, 0.6327, 0.0364], ["In", 0.994, 0.2668, 0.0032], ["In", 0.201, 0.0467, 0.9996], ["In", 0.9811, 0.7703, 0.9956], ["In", 0.2701, 0.4841, 0.9946], ["In", 0.4624, 0.2706, 0.9955], ["In", 0.7703, 0.9745, 0.0022], ["In", 0.5493, 0.693, 0.9932], ["In", 0.7703, 0.4907, 0.0048], ["Ba", 0.2781, 0.0527, 0.7417], ["Ba", 0.7909, 0.7236, 0.4862], ["Ba", 0.7355, 0.8747, 0.9179], ["Ba", 0.6055, 0.154, 0.5222], ["O", 0.0817, 0.0209, 0.7338], ["O", 0.1566, 0.4612, 0.6243], ["Ba", 0.4344, 0.8876, 0.8055], ["Ba", 0.2185, 0.6236, 0.8192], ["Ba", 0.4471, 0.7805, 0.8917], ["O", 0.0625, 0.7499, 0.9535], ["O", 0.9892, 0.8183, 0.4823], ["Ba", 0.774, 0.969, 0.6197], ["O", 0.5504, 0.9577, 0.9043], ["Ba", 0.4889, 0.0498, 0.5989], ["Ba", 0.2218, 0.7699, 0.4864], ["Ba", 0.2359, 0.4932, 0.422], ["Ba", 0.8835, 0.1557, 0.5531], ["O", 0.6818, 0.8708, 0.7033], ["O", 0.1803, 0.5973, 0.7605], ["Ba", 0.0635, 0.8324, 0.7595], ["Ba", 0.3388, 0.1871, 0.6603], ["O", 0.9761, 0.469, 0.4035], ["Ba", 0.4993, 0.2889, 0.4219], ["O", 0.4595, 0.0292, 0.5394], ["O", 0.0221, 0.6022, 0.5572], ["O", 0.0856, 0.1511, 0.9773], ["O", 0.7808, 0.3032, 0.4122], ["O", 0.8789, 0.8835, 0.9762], ["Ba", 0.7251, 0.9946, 0.4363], ["Ba", 0.952, 0.5411, 0.767], ["O", 0.7943, 0.5111, 0.4781], ["Ba", 0.9904, 0.8024, 0.5487], ["Ba", 0.2793, 0.0178, 0.4221], ["Ba", 0.3606, 0.688, 0.7399], ["O", 0.7025, 0.0303, 0.9612], ["Ba", 0.3697, 0.4911, 0.6539], ["Ba", 0.4913, 0.9905, 0.9602], ["O", 0.2778, 0.1197, 0.5974], ["O", 0.4856, 0.2917, 0.6289], ["O", 0.4873, 0.9684, 0.4123], ["O", 0.2651, 0.806, 0.4142], ["O", 0.2173, 0.5528, 0.4772], ["O", 0.0802, 0.1799, 0.6493], ["O", 0.04, 0.2886, 0.464], ["Ba", 0.6924, 0.2775, 0.623], ["O", 0.1311, 0.4084, 0.8963], ["O", 0.0345, 0.3463, 0.743], ["Ba", 0.1381, 0.2728, 0.5898], ["O", 0.1325, 0.6344, 0.383], ["O", 0.6647, 0.5835, 0.9759], ["O", 0.8872, 0.7155, 0.7388], ["Ba", 0.7275, 0.2344, 0.9608], ["Ba", 0.6815, 0.5129, 0.9142], ["Ba", 0.9321, 0.5122, 0.6034], ["Ba", 0.2625, 0.763, 0.9704], ["O", 0.7478, 0.1295, 0.6603], ["O", 0.4732, 0.7696, 0.9565], ["Ba", 0.2259, 0.3978, 0.7549], ["O", 0.5223, 0.2015, 0.9555], ["Ba", 0.3432, 0.4614, 0.9016], ["Ba", 0.6145, 0.6749, 0.599], ["O", 0.2887, 0.8678, 0.7651], ["Ba", 0.72, 0.8062, 0.7593], ["O", 0.7687, 0.4858, 0.8074], ["Ba", 0.7815, 0.5215, 0.4176], ["O", 0.2124, 0.0298, 0.4773], ["O", 0.9479, 0.9845, 0.5809], ["O", 0.2805, 0.4229, 0.8171], ["O", 0.3008, 0.2718, 0.4099], ["Ba", 0.0051, 0.0314, 0.4796], ["O", 0.9239, 0.2411, 0.8307], ["Ba", 0.1679, 0.9862, 0.8385], ["O", 0.1152, 0.1066, 0.8901], ["Ba", 0.0052, 0.2668, 0.4072], ["O", 0.6223, 0.639, 0.3861], ["O", 0.7898, 0.6299, 0.6286], ["O", 0.0875, 0.1683, 0.5335], ["O", 0.6151, 0.1475, 0.3873], ["Ba", 0.251, 0.0112, 0.5428], ["O", 0.4071, 0.6632, 0.6816], ["O", 0.5258, 0.7302, 0.78], ["O", 0.8109, 0.7579, 0.4118], ["O", 0.7902, 0.1015, 0.7631], ["Ba", 0.4111, 0.2572, 0.8208], ["O", 0.2788, 0.3541, 0.6939], ["O", 0.7315, 0.8067, 0.8341], ["O", 0.9416, 0.9205, 0.6569], ["Ba", 0.9206, 0.7627, 0.8524], ["O", 0.6749, 0.1337, 0.5793], ["Ba", 0.7097, 0.4798, 0.5348], ["O", 0.5424, 0.3593, 0.5192], ["Ba", 0.4227, 0.3466, 0.5732], ["Ba", 0.5685, 0.1684, 0.8888], ["Ba", 0.9955, 0.158, 0.7726], ["Ba", 0.9137, 0.1822, 0.8865], ["Ba", 0.0372, 0.9651, 0.9324], ["Ba", 0.5403, 0.8367, 0.5224], ["Ba", 0.4038, 0.5323, 0.511], ["Ba", 0.0108, 0.7819, 0.4221], ["Ba", 0.2085, 0.244, 0.494], ["Ba", 0.0272, 0.5364, 0.9331], ["Ba", 0.8373, 0.3042, 0.4734], ["Ba", 0.9439, 0.0847, 0.6902], ["O", 0.2489, 0.1418, 0.8024], ["O", 0.2357, 0.4109, 0.5434], ["Ba", 0.2447, 0.2012, 0.9263], ["O", 0.9905, 0.9206, 0.812], ["O", 0.8577, 0.5967, 0.8962], ["O", 0.6412, 0.8552, 0.4693], ["O", 0.8468, 0.3597, 0.569], ["Ba", 0.7388, 0.2758, 0.7977], ["O", 0.5198, 0.5872, 0.8822], ["O", 0.4518, 0.4783, 0.4096], ["Ba", 0.0866, 0.3635, 0.6782], ["O", 0.6847, 0.6866, 0.5386], ["Ba", 0.6476, 0.0748, 0.7102], ["O", 0.8842, 0.3826, 0.9819], ["O", 0.8763, 0.9773, 0.89], ["O", 0.6068, 0.1677, 0.8295], ["O", 0.3715, 0.266, 0.8806], ["O", 0.7383, 0.3004, 0.9066], ["Ba", 0.6239, 0.625, 0.8252], ["Ba", 0.2249, 0.5991, 0.5808], ["Ba", 0.7929, 0.0026, 0.8242], ["O", 0.016, 0.6036, 0.8241], ["O", 0.3461, 0.3581, 0.9718], ["Ba", 0.0638, 0.4798, 0.5117], ["Ba", 0.0953, 0.9901, 0.622], ["O", 0.14, 0.122, 0.3803], ["O", 0.4333, 0.5462, 0.5827], ["O", 0.3085, 0.8196, 0.848], ["O", 0.2341, 0.5662, 0.9539], ["Ba", 0.499, 0.8462, 0.673], ["Ba", 0.15, 0.2959, 0.8459], ["Ba", 0.4969, 0.7645, 0.4325], ["O", 0.4366, 0.043, 0.6948], ["Ba", 0.9032, 0.4616, 0.8513], ["O", 0.1925, 0.8094, 0.5465], ["O", 0.9662, 0.9901, 0.4137], ["O", 0.7907, 0.111, 0.4873], ["Ba", 0.8417, 0.7522, 0.6785], ["O", 0.422, 0.7219, 0.4876], ["O", 0.577, 0.8692, 0.6161], ["O", 0.2576, 0.9825, 0.9575]]}, "definitions": "The barrier for holes is the channel's valence edge less the insulator's, and that for electrons is the insulator's conduction edge less the channel's. By our own rule, the glass's valence edge passes over one filled level for every 20 anions, which in oxides usually puts it 0.2 to 0.7 eV under the highest, and with nitrogen can put it further. Its conduction edge passes over up to as many empty levels that are spread over fewer than ten atoms.", "run_times": ["r²SCAN and HSE06 on the channel's crystal in our DFT code (8 atoms): 52 s on 16 vCPUs (AMD EPYC).", "melt, quench and vibrations of the glass with PET-MAD, 6 runs (88 atoms): 935 to 1,506 s each on 4 vCPUs (AMD EPYC).", "r²SCAN relaxation of the glass in our DFT code, 6 runs (88 atoms): 201 to 2,735 s each on 16 vCPUs (AMD EPYC, Intel Xeon).", "levels of the glass in our DFT code, once with HSE06 and twice with dielectric-dependent PBE0, 6 runs (88 atoms): 299 to 526 s each on 16 vCPUs (AMD EPYC, Intel Xeon).", "melt and quench of the insulator on the channel with PET-MAD, 10 runs (232 atoms): 557 to 1,295 s each on 16 vCPUs (AMD EPYC, Intel Xeon).", "r²SCAN relaxation of the stack in our DFT code, 10 runs (232 atoms): 447 to 1,431 s each on 16 vCPUs (AMD EPYC, Intel Xeon)."]}